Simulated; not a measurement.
{"formula": "Rb3Li2UCl9", "space_group": "P-3m1", "property": "band gap", "method": {"name": "HSE06, without phonons or spin–orbit coupling", "program": "dft", "known_error": "We have no test on such magnets, and in our tests on four magnetic dioxides of actinides HSE06 missed the measured gap by 0.3 eV on average."}, "notes": ["The least direct gap is taken within one spin.", "Spin–orbit coupling, which is left out, splits a partly filled f shell, and may change this gap markedly.", "The remaining notes are on the crystal's structure and ground state.", "The ground state's moments on uranium are the spins alone, without the orbital moments that spin–orbit coupling brings. The real moments on uranium, and their order, may be quite different, or they may vanish.", "r²SCAN+U can choose the wrong magnetic order, or give one to a crystal that really has none."], "caution": "Some of these results are doubtful; see the notes after them.", "structure": {"cell": {"a": 7.286, "c": 9.269}, "sites": [["Rb", "1a", 0, 0, 0], ["Rb", "2d", "1/3", "2/3", 0.2819], ["Li", "2d", "1/3", "2/3", 0.8881], ["U", "1b", 0, 0, 0.5], ["Cl", "3e", 0.5, 0, 0], ["Cl", "6i", 0.1679, 0.8321, 0.6668]], "relaxed_in": "r²SCAN+U (U = 1 eV on uranium)", "starting_structure": "a calculated one from the Alexandria database"}, "values": {"band_gap_eV": 3.19, "gap_type": "indirect", "valence_top_at": "Γ", "conduction_bottom_at": "M", "least_direct_gap_eV": 3.3, "least_direct_gap_at": "M", "band_gap_with_spin_orbit_eV": null, "sizes_of_the_largest_moments_within_atomic_spheres_μB": {"U": 1.87}}, "ground_state": {"method": "r²SCAN+U", "program": "dft", "energy_above_hull_meV_per_atom": 19, "band_gap_eV": 1.82, "band_gap_with_spin_orbit_eV": 1.53, "magnetic_order": "ferromagnetic", "kind_of_order_is_decided_in_this_method": false}, "notes_on_the_results": {"notes": ["Both edges belong to the majority spin.", "HSE06's state is the lower of two that were found with the d or f orbitals filled differently, by 54 meV per atom.", "HSE06 with spin–orbit coupling isn't set up here for magnets. The change that the coupling makes in r²SCAN+U would leave a gap of 2.91 eV, but what it does to this partly filled shell there needn't hold in HSE06.", "The remaining notes are on the crystal's structure and ground state.", "The magnetic order is undecided, since the lowest states are too close to rank with confidence. The spins lie 7.3 Å or more apart and hardly couple, so they would be paramagnetic at all but the lowest temperatures.", "The gap depends on the order: in r²SCAN+U and on the same k-points, another state, with opposed spins and no net moment, has a gap that is 0.07 eV wider."]}, "run_times": {"this_property": ["HSE06 single point with band energies, 2 runs (15 atoms, 18 k-points, bands at 2 k-points, spin-polarised): 2.1 to 2.2 min each on 16 vCPUs.", "PBEsol+U single point, 2 runs (15 atoms, 9 k-points, spin-polarised): 9 to 10 s each on 4 vCPUs (Intel Xeon).", "PBEsol+U search for the lowest filling of the orbitals (15 atoms, 9 k-points, spin-polarised, light settings): 30 s on 4 vCPUs (Intel Xeon).", "Together these used 73 vCPU-minutes."]}}